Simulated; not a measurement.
{"formula": "Mn3Ge", "space_group": "Pm-3m", "property": "surface energy and work function", "of": {"face": "(1 1 1)", "terminations": ["Mn3Ge, with Mn3Ge at 2.20 Å beneath it as cut", "Mn3Ge, with Mn3Ge at 2.20 Å beneath it as cut"]}, "method": {"name": "r²SCAN on a slab", "program": "dft", "known_error": "In our r²SCAN tests on four faces of Fe and Ni, work functions were 0.25 to 1.0 eV too low, and Fe's mean surface energy matched measurement; other magnets' are untested."}, "notes": ["The slab was started in the crystal's magnetic order, and no other was tried at the face.", "The surface stress is rough: in our test on one face of a metal, it went from 0.8 to 1.9 N/m with the mesh and the thickness.", "The moments are sizes, for each element's outermost atoms, however deep those lie. Each is within a sphere whose radius is about 0.4 of its atom's shortest bond, so a change in that bond at the face changes the value by that alone.", "The cut breaks 23.9 Mn–Ge (2.63 to 2.74 Å) and 23.9 Mn–Mn (2.64 to 2.73 Å) bonds per nm², for the two new faces together.", "The slab's two sides end in the same planes, but their atoms may lie differently, so its energy and stress are their means, and any pair of numbers has one for each.", "The slab is bare and stoichiometric. A learned potential (PET-OMat) chose its cut and starting positions, from which r²SCAN relaxed it, with its middle held. A reconstruction may have been missed, and no other thickness was tried.", "The remaining notes are on the crystal's structure and ground state.", "A real form can lie above another if it is made at high pressure or temperature. DFT can also misrank two forms, as r²SCAN puts rutile above anatase, and hcp Co above bcc.", "A non-collinear magnetic order, of which none was calculated, may be lower.", "r²SCAN can give a metal moments that are too large, or that the real one lacks, and can choose the wrong order.", "r²SCAN's large moments on Mn made several metals' volumes over 5% too large in our tests."], "caution": "The crystal's structure or ground state is in some doubt; see the notes after the results.", "structure": {"cell": {"a": 3.809}, "sites": [["Mn", "3c", 0, 0.5, 0.5], ["Ge", "1a", 0, 0, 0]], "relaxed_in": "r²SCAN", "starting_structure": "a calculated one from the Materials Project", "slab": {"atoms": 40, "thickness_A": 11.0, "surface_cell": {"a": 5.43, "b": 9.26, "gamma": 90.0}}}, "values": {"mean_surface_energy_J_per_m2": 1.33, "work_function_eV": [4.31, 4.34], "mean_tensile_surface_stress_averaged_over_directions_N_per_m": 0.8, "outer_atoms_move_out_from_slab_middle_A": [{"Ge": 0.11, "Mn": 0.06}, {"Ge": 0.1, "Mn": 0.06}], "moment_within_spheres_of_topmost_atoms_μB": [{"Mn": 3.84}, {"Mn": 3.82}], "their_moment_within_spheres_in_the_crystal_μB": [{"Mn": 3.38}, {"Mn": 3.38}]}, "ground_state": {"method": "r²SCAN", "program": "dft", "energy_above_hull_meV_per_atom": 21, "magnetic_order": "antiferromagnetic"}, "notes_on_the_results": {"notes": ["The remaining notes are on the crystal's structure and ground state.", "Another structure of this formula, one from our own calculations in space group I4/mmm, lies 15 meV per atom below the crystal.", "In its magnetic order, a distortion strains the crystal by up to 1.4% and shifts atoms by up to 0.07 Å, which is averaged out in the structure that is given."]}, "run_times": {"this_property": ["The learned potential PET-OMat, first guess at the structure, which DFT may not use (8 atoms): 10 s on 4 vCPUs (Intel Xeon).", "The learned potential PET-OMat, screening and relaxations of candidate slabs, 3 runs (at most 96 atoms): from 34 s (1 face) to 56 s (8 faces) on 16 vCPUs, summing to 2.2 min.", "r²SCAN relaxation in a fixed cell, 5 runs (spin-polarised, cell with vacuum): from 31 s (16 atoms, 100 k-points, 5 steps) to 2.2 min (32 atoms, 35 k-points, 6 steps) on 16 vCPUs (AMD EPYC), summing to 7.1 min.", "r²SCAN single point (40 atoms, 60 k-points, spin-polarised, cell with vacuum): 6 s on one H100 GPU.", "r²SCAN single point, 3 runs (8 atoms, spin-polarised): from 48 s (2,025 k-points) to 5.6 min (1,800 k-points) on 4 vCPUs (Intel Xeon), summing to 8.9 min.", "r²SCAN single point, 4 runs (spin-polarised, cell with vacuum): from 26 s (16 atoms, 225 k-points) to 2.4 min (32 atoms, 80 k-points) on 16 vCPUs (AMD EPYC), summing to 5.9 min.", "Together these used 4.7 vCPU-hours and 6 s of an H100.", "These runs were for 5 cuts of its faces together."]}}